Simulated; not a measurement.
{"series": "The resistance of the (21-33) twin boundary in WC type conductors", "what_changes": "the conductor, and with it any crystal structure and the boundary's lowest form, such as which element lies on its plane", "about": "These values are gathered from the members' own records, and the series may have further members that aren't given here. A pair of members is compared in the methods that have both. The methods disagree on it if two put it in opposite orders, each by more than any stated margin, and it's otherwise too close to tell if one is within that margin. Signs are counted likewise. A percentage is null where the mean size is within the margin. Agreement between methods doesn't show that they're right.", "quantities": [{"quantity": "the specific resistance at 300 K, in fΩ m²", "methods_and_checks": [{"for": ["MoP (WC type)", "TaN (WC type)"], "about": "Landauer transmission from plane-wave DFT, in r²SCAN, PBEsol and LAK (the meta-GGA of Lebeda, Aschebrock and Kümmel), across one flat, ordered boundary that r²SCAN relaxed from potentials' proposals. The resistance leaves out the perfect crystals' ballistic one. We found no usable measurement of the resistance of a boundary or fault in such a compound. On elemental metals' clean boundaries this method missed its lab check, as in earlier studies, since real polycrystals resisted up to several times as much."}, {"for": ["WC (WC type)"], "about": "Landauer transmission from plane-wave DFT, in r²SCAN, PBEsol, LAK (the meta-GGA of Lebeda, Aschebrock and Kümmel) and PBEsol+SOC (with spin–orbit coupling), across one flat, ordered boundary that r²SCAN relaxed from potentials' proposals. The resistance leaves out the perfect crystals' ballistic one. We found no usable measurement of the resistance of a boundary or fault in such a compound. On elemental metals' clean boundaries this method missed its lab check, as in earlier studies, since real polycrystals resisted up to several times as much."}], "members": [{"member": "MoP (WC type)", "r²SCAN": 2.26, "PBEsol": 2.1, "LAK": 2.41}, {"member": "TaN (WC type)", "note": "Few or none of the search's random starts led straight to this form, so a lower one may well exist. In r²SCAN, PBEsol and LAK: a crystal has few channels. ", "r²SCAN": 74.9, "PBEsol": 51.2, "LAK": 87.0}, {"member": "WC (WC type)", "r²SCAN": 5.84, "PBEsol": 5.25, "LAK": 6.17, "PBEsol+SOC": 5.84}], "agreement": {"margin": 0.02, "all methods": {"on_each_member's_sign": {"agree": 3, "disagree": 0}, "on_each_pair's_order": {"agree": 3, "disagree": 0}}, "PBEsol against r²SCAN": {"on_each_member's_sign": {"agree": 3, "disagree": 0}, "on_each_pair's_order": {"agree": 3, "disagree": 0}, "mean_difference": -8.15, "mean_absolute_difference_as_percent_of_the_mean_size": 29.5, "mean_absolute_difference_in_changes_between_members_as_percent_of_their_mean_size": 32.4}, "LAK against r²SCAN": {"on_each_member's_sign": {"agree": 3, "disagree": 0}, "on_each_pair's_order": {"agree": 3, "disagree": 0}, "mean_difference": 4.19, "mean_absolute_difference_as_percent_of_the_mean_size": 15.2, "mean_absolute_difference_in_changes_between_members_as_percent_of_their_mean_size": 16.5}}}]}